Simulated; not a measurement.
{"series": "Crystals in P6/mmm with 1 Ba and 2+3 X in the primitive cell: Hall coefficients", "what_changes": "the element X, and at times its site or the structure's type", "about": "These values are gathered from the members' own records, and the series may have further members that aren't given here. A pair of members is compared in the methods that have both. The methods disagree on it if two put it in opposite orders, each by more than any stated margin, and it's otherwise too close to tell if one is within that margin. Signs are counted likewise. A percentage is null where the mean size is within the margin. Agreement between methods doesn't show that they're right.", "quantities": [{"quantity": "the mean weak-field Hall coefficient at 295 K, for equal mean free paths, in 1e-10 m³/C", "methods_and_checks": ["Plane-wave PAW DFT, on perfect crystals at zero pressure, some of which may really be disordered, or stable only at another pressure or temperature. The main method is r²SCAN. Every method takes the main one's 0 K lattice. The transport is semiclassical, and the scattering isn't calculated: all states are assumed to have equal paths. The mean is a third of the Hall tensor's trace, and is negative for electrons. Our Hall coefficients missed their lab check, which was fixed beforehand for equal paths. In 15 nonmagnetic compounds at room temperature, two of them silicides and none an aluminide, the main method's differed from the measured ones by a median 59%, with one sign wrong, and 5 of 14 elements' signs were wrong too. For equal times the compounds' differed by 57%, with no sign wrong. With the phonons' own scattering they differed by 39%, with no sign wrong, in the 14 that gave a value. Most of the measurements are of films or were read off figures, and three doubtful ones were left out. Other studies of three of our worst misses, which we looked for only afterwards, differ from those used by up to tenfold and lie nearer to ours, so these figures may overstate our errors up to twofold."], "members": [{"member": "BaPd5 (P6/mmm)", "note": "In HSE06 the program warned of a possible lower state, with a gap or unpaired spins, though true metals can get that warning too. None was searched for. For a field along at least one axis, the Hall coefficient's sign depends on the scattering.", "r²SCAN": 1.65, "PBEsol": 1.57, "LAK": 1.5, "HSE06": 1.7, "r²SCAN with spin–orbit coupling": 1.73}, {"member": "BaAg5 (P6/mmm)", "note": "For a field along at least one axis, the Hall coefficient's sign depends on the scattering. In r²SCAN its ρλ differs 2.3-fold between directions, so a polycrystal's Hall coefficient can lie far from this mean.", "r²SCAN": -2.77, "PBEsol": -2.94, "LAK": -3.28, "HSE06": -3.02, "r²SCAN with spin–orbit coupling": -3.13}, {"member": "BaPt5 (P6/mmm)", "note": "In HSE06 the program warned of a possible lower state, with a gap or unpaired spins, though true metals can get that warning too. None was searched for. The mean Hall coefficient's sign depends on the scattering: r²SCAN's for equal paths is the opposite of that for equal times, and so may be wrong. At 0 K, finer settings move r²SCAN's Hall tensor for equal paths by over 5% of its largest component. In r²SCAN its bands' parts of the mean Hall coefficient for equal paths nearly cancel, so unequal scattering could change even its sign. In PBEsol the Hall tensor's terms change sharply with energy, which our row of energies may not resolve, so at 295 K it may be 10% off or more.", "r²SCAN": -0.174, "PBEsol": -0.496, "LAK": 0.219, "HSE06": 0.346, "r²SCAN with spin–orbit coupling": 0.086}, {"member": "BaAu5 (P6/mmm)", "note": "For a field along at least one axis, the Hall coefficient's sign depends on the scattering. In r²SCAN its ρλ differs 2-fold between directions, so a polycrystal's Hall coefficient can lie far from this mean.", "r²SCAN": -1.48, "PBEsol": -1.24, "LAK": -1.97, "HSE06": -1.69, "r²SCAN with spin–orbit coupling": -2.12}], "agreement": {"margin": 0.05, "all methods": {"on_each_member's_sign": {"agree": 3, "disagree": 1}, "on_each_pair's_order": {"agree": 6, "disagree": 0}}, "PBEsol against r²SCAN": {"on_each_member's_sign": {"agree": 4, "disagree": 0}, "on_each_pair's_order": {"agree": 6, "disagree": 0}, "mean_difference": -0.083, "mean_absolute_difference_as_percent_of_the_mean_size": 13.4, "mean_absolute_difference_in_changes_between_members_as_percent_of_their_mean_size": 12.2}, "LAK against r²SCAN": {"on_each_member's_sign": {"agree": 3, "disagree": 1}, "on_each_pair's_order": {"agree": 6, "disagree": 0}, "mean_difference": -0.189, "mean_absolute_difference_as_percent_of_the_mean_size": 25.4, "mean_absolute_difference_in_changes_between_members_as_percent_of_their_mean_size": 20.9}, "HSE06 against r²SCAN": {"on_each_member's_sign": {"agree": 3, "disagree": 1}, "on_each_pair's_order": {"agree": 6, "disagree": 0}, "mean_difference": 0.0275, "mean_absolute_difference_as_percent_of_the_mean_size": 17.0, "mean_absolute_difference_in_changes_between_members_as_percent_of_their_mean_size": 17.6}, "r²SCAN with spin–orbit coupling against r²SCAN": {"on_each_member's_sign": {"agree": 3, "disagree": 1}, "on_each_pair's_order": {"agree": 6, "disagree": 0}, "mean_difference": -0.165, "mean_absolute_difference_as_percent_of_the_mean_size": 22.1, "mean_absolute_difference_in_changes_between_members_as_percent_of_their_mean_size": 21.6}}}, {"quantity": "the mean weak-field Hall coefficient at 295 K, for equal relaxation times, in 1e-10 m³/C", "methods_and_checks": ["Plane-wave PAW DFT, on perfect crystals at zero pressure, some of which may really be disordered, or stable only at another pressure or temperature. The main method is r²SCAN. Every method takes the main one's 0 K lattice. The transport is semiclassical, and the scattering isn't calculated: all states are assumed to have equal times. The mean is a third of the Hall tensor's trace, and is negative for electrons. Our Hall coefficients missed their lab check, which was fixed beforehand for equal paths. In 15 nonmagnetic compounds at room temperature, two of them silicides and none an aluminide, the main method's differed from the measured ones by a median 59%, with one sign wrong, and 5 of 14 elements' signs were wrong too. For equal times the compounds' differed by 57%, with no sign wrong. With the phonons' own scattering they differed by 39%, with no sign wrong, in the 14 that gave a value. Most of the measurements are of films or were read off figures, and three doubtful ones were left out. Other studies of three of our worst misses, which we looked for only afterwards, differ from those used by up to tenfold and lie nearer to ours, so these figures may overstate our errors up to twofold."], "members": [{"member": "BaPd5 (P6/mmm)", "note": "In HSE06 the program warned of a possible lower state, with a gap or unpaired spins, though true metals can get that warning too. None was searched for. For a field along at least one axis, the Hall coefficient's sign depends on the scattering.", "r²SCAN": -0.03, "PBEsol": 0.339, "LAK": -0.845, "HSE06": -0.772, "r²SCAN with spin–orbit coupling": -0.117}, {"member": "BaAg5 (P6/mmm)", "note": "For a field along at least one axis, the Hall coefficient's sign depends on the scattering. In r²SCAN its ρλ differs 2.3-fold between directions, so a polycrystal's Hall coefficient can lie far from this mean.", "r²SCAN": -1.12, "PBEsol": -1.31, "LAK": -1.99, "HSE06": -1.37, "r²SCAN with spin–orbit coupling": -1.1}, {"member": "BaPt5 (P6/mmm)", "note": "In HSE06 the program warned of a possible lower state, with a gap or unpaired spins, though true metals can get that warning too. None was searched for. The mean Hall coefficient's sign depends on the scattering: r²SCAN's for equal paths is the opposite of that for equal times, and so may be wrong. At 0 K, finer settings move r²SCAN's Hall tensor for equal paths by over 5% of its largest component. In r²SCAN its bands' parts of the mean Hall coefficient for equal paths nearly cancel, so unequal scattering could change even its sign. In PBEsol the Hall tensor's terms change sharply with energy, which our row of energies may not resolve, so at 295 K it may be 10% off or more.", "r²SCAN": 1.81, "PBEsol": 1.52, "LAK": 2.14, "HSE06": 1.79, "r²SCAN with spin–orbit coupling": 0.849}, {"member": "BaAu5 (P6/mmm)", "note": "For a field along at least one axis, the Hall coefficient's sign depends on the scattering. In r²SCAN its ρλ differs 2-fold between directions, so a polycrystal's Hall coefficient can lie far from this mean.", "r²SCAN": -0.814, "PBEsol": -0.217, "LAK": -1.65, "HSE06": -0.767, "r²SCAN with spin–orbit coupling": -1.52}], "agreement": {"margin": 0.05, "all methods": {"on_each_member's_sign": {"agree": 3, "disagree": 1}, "on_each_pair's_order": {"agree": 4, "disagree": 1, "too_close_to_tell": 1}}, "PBEsol against r²SCAN": {"on_each_member's_sign": {"agree": 3, "disagree": 0, "too_close_to_tell": 1}, "on_each_pair's_order": {"agree": 6, "disagree": 0}, "mean_difference": 0.121, "mean_absolute_difference_as_percent_of_the_mean_size": 38.3, "mean_absolute_difference_in_changes_between_members_as_percent_of_their_mean_size": 33.6}, "LAK against r²SCAN": {"on_each_member's_sign": {"agree": 3, "disagree": 0, "too_close_to_tell": 1}, "on_each_pair's_order": {"agree": 6, "disagree": 0}, "mean_difference": -0.548, "mean_absolute_difference_as_percent_of_the_mean_size": 75.5, "mean_absolute_difference_in_changes_between_members_as_percent_of_their_mean_size": 37.8}, "HSE06 against r²SCAN": {"on_each_member's_sign": {"agree": 3, "disagree": 0, "too_close_to_tell": 1}, "on_each_pair's_order": {"agree": 5, "disagree": 0, "too_close_to_tell": 1}, "mean_difference": -0.241, "mean_absolute_difference_as_percent_of_the_mean_size": 28.1, "mean_absolute_difference_in_changes_between_members_as_percent_of_their_mean_size": 27.1}, "r²SCAN with spin–orbit coupling against r²SCAN": {"on_each_member's_sign": {"agree": 3, "disagree": 0, "too_close_to_tell": 1}, "on_each_pair's_order": {"agree": 5, "disagree": 1}, "mean_difference": -0.434, "mean_absolute_difference_as_percent_of_the_mean_size": 47.0, "mean_absolute_difference_in_changes_between_members_as_percent_of_their_mean_size": 37.2}}}, {"quantity": "the transverse magnetoresistance at 295 K, in 10 T and for a path of 10 nm, in %", "methods_and_checks": ["Plane-wave PAW DFT, on perfect crystals at zero pressure, some of which may really be disordered, or stable only at another pressure or temperature. The main method is r²SCAN. Every method takes the main one's 0 K lattice. The transport is semiclassical, and the scattering isn't calculated: all states are assumed to have equal paths. It's a mean over three axes at right angles, and has no lab check."], "members": [{"member": "BaPd5 (P6/mmm)", "note": "In HSE06 the program warned of a possible lower state, with a gap or unpaired spins, though true metals can get that warning too. None was searched for.", "r²SCAN": 2.1, "PBEsol": 2.1, "LAK": 2.2, "HSE06": 2.1, "r²SCAN with spin–orbit coupling": 1.9}, {"member": "BaAg5 (P6/mmm)", "r²SCAN": 4.0, "PBEsol": 3.9, "LAK": 4.2, "HSE06": 3.9, "r²SCAN with spin–orbit coupling": 3.7}, {"member": "BaPt5 (P6/mmm)", "note": "In HSE06 the program warned of a possible lower state, with a gap or unpaired spins, though true metals can get that warning too. None was searched for.", "r²SCAN": 3.3, "PBEsol": 3.2, "LAK": 3.2, "HSE06": 3.1, "r²SCAN with spin–orbit coupling": 2.3}, {"member": "BaAu5 (P6/mmm)", "r²SCAN": 3.3, "PBEsol": 3.4, "LAK": 3.2, "HSE06": 3.3, "r²SCAN with spin–orbit coupling": 3.0}], "agreement": {"margin": 0.01, "all methods": {"on_each_member's_sign": {"agree": 4, "disagree": 0}, "on_each_pair's_order": {"agree": 5, "disagree": 0, "too_close_to_tell": 1}}, "PBEsol against r²SCAN": {"on_each_member's_sign": {"agree": 4, "disagree": 0}, "on_each_pair's_order": {"agree": 5, "disagree": 0, "too_close_to_tell": 1}, "mean_difference": -0.025, "mean_absolute_difference_as_percent_of_the_mean_size": 2.4, "mean_absolute_difference_in_changes_between_members_as_percent_of_their_mean_size": 12.3}, "LAK against r²SCAN": {"on_each_member's_sign": {"agree": 4, "disagree": 0}, "on_each_pair's_order": {"agree": 5, "disagree": 0, "too_close_to_tell": 1}, "mean_difference": 0.025, "mean_absolute_difference_as_percent_of_the_mean_size": 3.9, "mean_absolute_difference_in_changes_between_members_as_percent_of_their_mean_size": 19.3}, "HSE06 against r²SCAN": {"on_each_member's_sign": {"agree": 4, "disagree": 0}, "on_each_pair's_order": {"agree": 5, "disagree": 0, "too_close_to_tell": 1}, "mean_difference": -0.075, "mean_absolute_difference_as_percent_of_the_mean_size": 2.4, "mean_absolute_difference_in_changes_between_members_as_percent_of_their_mean_size": 12.3}, "r²SCAN with spin–orbit coupling against r²SCAN": {"on_each_member's_sign": {"agree": 4, "disagree": 0}, "on_each_pair's_order": {"agree": 5, "disagree": 0, "too_close_to_tell": 1}, "mean_difference": -0.45, "mean_absolute_difference_as_percent_of_the_mean_size": 14.2, "mean_absolute_difference_in_changes_between_members_as_percent_of_their_mean_size": 42.1}}}]}